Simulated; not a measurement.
{"formula": "AgNb14O36", "space_group": "Immm", "property": "relaxed structure and formation energy", "method": {"name": "r²SCAN", "program": "dft", "known_error": "On oxides and halides in our tests, it missed measured formation enthalpies by 0.07 eV per atom and volumes by 1% on average. Its competing phases and elements may have used any of our builds. Put on one zero, their energies agreed within 0.13 meV per atom in nine of ten, but about one magnetic run in fifty ended in another state."}, "notes": ["The hull is built from a list of measured and predicted phases of these elements, in the same method. Most of those were relaxed by a learned potential and then loosely by DFT, which in a few left the potential's cell as it was.", "In our tests the cohesive energies of 22 transition metals missed by 0.4 eV per atom on average, and a compound carries its elements' errors in proportion.", "The states at the Fermi level are averaged over about 0.1 eV.", "A label such as Nb1 counts that element's sites, in the structure's order.", "The formation energy is relative to fcc Ag, bcc Nb and O₂ molecules.", "Our list of phases has no other structure of this formula, so none was compared.", "The relaxed crystal is itself among the listed phases, one from the Materials Project.", "Without a U, r²SCAN can turn an insulating oxide or halide with moments into a metal.", "r²SCAN can give a metal moments that are too large, or that the real one lacks, and can choose the wrong order."], "caution": "Some of these results are doubtful; see the notes after them.", "values": {"formation_energy_eV_per_atom": -2.764, "energy_above_hull_meV_per_atom": 19, "cohesive_energy_eV_per_atom": 6.59, "band_gap_eV": 0.0, "states_at_fermi_level_per_eV_per_atom": 0.07, "unenhanced_sommerfeld_coefficient_mJ_per_K2_per_mol_of_atoms": 0.16, "density_g_per_cm3": 4.58, "volume_Å3_per_atom": 14.12, "magnetic_order": "ferromagnetic", "kind_of_order_is_decided_in_this_method": false, "net_moment_μB_per_formula_unit": 0.96, "dimensions_of_bonding": 3, "is_polar": false, "nearest_neighbours_Å": {"Nb–O": 1.76, "Ag–O": 2.4}, "neighbours": {"Ag": "4 O at 2.40 Å [AgO₄ square, angles 75 to 105°]", "Nb1": "6 O (2 at 1.88, 2 at 1.92 and 2 at 2.16 Å) [NbO₆ octahedron, uneven bonds, angles 77 to 98°]", "Nb2": "6 O (2 at 1.79, 2 at 2.01 and 2 at 2.33 Å, the nearest two 103° apart) [NbO₆ octahedron, uneven bonds, angles 71 to 103°]", "Nb3": "6 O (2 at 1.91, 2 at 1.92 and 2 at 2.10 Å) [NbO₆ octahedron, angles 85 to 96°]", "Nb4 and Nb5": "6 O at 1.76 to 2.40 Å [NbO₆ octahedron, uneven bonds, angles 73 to 106°]", "O1, O4, O7 and O10": "2 Nb at 1.88 to 1.92 Å (162 to 173° apart)", "O2": "2 Nb at 2.17 Å (111° apart) and 2 Ag at 2.40 Å", "O3": "4 Nb (2 at 2.01 and 2 at 2.40 Å, the nearest two 141° apart)", "O5 and O9": "3 Nb (2 at 1.98 and 1 at 2.29 to 2.33 Å, the nearest two 147 to 148° apart)", "O6, O8 and O11": "2 Nb (1 at 1.76 to 1.79 and 1 at 2.10 to 2.16 Å) (168 to 175° apart)"}, "shortest_distances_of_other_pairs_Å": {"Nb–Nb": 3.41, "Ag–Nb": 3.75, "Ag–Ag": 3.8}, "lowest_mixture_of_other_formulas": [{"formula": "Nb2O5", "space_group": "C2/c", "share_of_atoms": 0.892, "formation_energy_eV_per_atom": -2.889, "structure_is_from": "the Materials Project"}, {"formula": "AgNbO3", "space_group": "C2/m", "share_of_atoms": 0.098, "formation_energy_eV_per_atom": -2.095, "structure_is_by_analogy": true}, {"formula": "O2", "space_group": "C2/m", "share_of_atoms": 0.01, "formation_energy_eV_per_atom": -0.028, "structure_is_from": "the Materials Project"}], "energy_above_that_mixture_meV_per_atom": 19}, "structure": {"cell": {"a": 3.796, "b": 14.542, "c": 26.085}, "sites": [["Ag", "2a", 0, 0, 0], ["Nb", "4h", 0, 0.1828, 0.5], ["Nb", "4i", 0, 0, 0.1894], ["Nb", "4i", 0, 0, 0.3965], ["Nb", "8l", 0, 0.1913, 0.2933], ["Nb", "8l", 0, 0.3766, 0.3969], ["O", "4g", 0, 0.2967, 0], ["O", "4j", 0.5, 0, 0.0561], ["O", "4j", 0.5, 0, 0.164], ["O", "4j", 0.5, 0, 0.387], ["O", "8l", 0, 0.0933, 0.1167], ["O", "8l", 0, 0.0963, 0.232], ["O", "8l", 0, 0.0983, 0.4454], ["O", "8l", 0, 0.0993, 0.3382], ["O", "8l", 0, 0.2912, 0.2253], ["O", "8l", 0, 0.2928, 0.3405], ["O", "8l", 0, 0.299, 0.4487]], "relaxed_in": "r²SCAN", "before_relaxation": {"source": "a calculated one from the Materials Project", "space_group": "Immm", "cell": {"a": 3.786, "b": 14.818, "c": 26.563}, "sites": [["Ag", "2a", 0, 0, 0], ["Nb", "4h", 0, 0.1819, 0.5], ["Nb", "4i", 0, 0, 0.1894], ["Nb", "4i", 0, 0, 0.3964], ["Nb", "8l", 0, 0.1906, 0.2936], ["Nb", "8l", 0, 0.375, 0.3973], ["O", "4g", 0, 0.2879, 0], ["O", "4j", 0.5, 0, 0.0532], ["O", "4j", 0.5, 0, 0.1641], ["O", "4j", 0.5, 0, 0.3797], ["O", "8l", 0, 0.0916, 0.1151], ["O", "8l", 0, 0.0969, 0.2317], ["O", "8l", 0, 0.0972, 0.4455], ["O", "8l", 0, 0.0996, 0.3389], ["O", "8l", 0, 0.2935, 0.2266], ["O", "8l", 0, 0.2925, 0.3405], ["O", "8l", 0, 0.296, 0.4482]]}}, "notes_on_the_results": {"notes": ["DFT reaches this structure both by itself and after a learned potential has taken the relaxation's first steps. No distortion of lower symmetry was looked for, except any that an order of spins or orbitals brings, so the crystal may be unstable against one.", "Another state ties with parallel spins, which are shown by convention.", "Through its 4 O, Ag shares edges with 2 Ag, and corners with 8 Nb. Through its 6 O, each Nb shares edges with 0 to 4 Nb, and corners with 0 to 2 Ag and 4 to 6 Nb (Nb–O–Nb 141 to 175°).", "The AgNbO₃ in the mixture lies 15 meV per atom below a measured form, which is in space group Pbcm (COD 1100916).", "The magnetic order is undecided, since the lowest states are too close to rank with confidence.", "The gap depends on the order: in r²SCAN and on the same k-points, another state, with opposed spins and no net moment, has a gap of 0.38 eV.", "Any gap is under 0.05 eV. Its Fermi level lies about 0.6 eV below a gap of about 1.7 eV, with 1 hole between them for every 51 atoms."]}, "run_times": {"relaxation_and_ground_state": ["The learned potential PET-MAD, first guess at the structure, which DFT may not use (51 atoms): 16 s on 4 vCPUs (AMD EPYC).", "r²SCAN single point, 6 runs (51 atoms, spin-polarised): from 41 s (24 k-points) to 4.4 min (40 k-points, light settings) on 4 vCPUs, summing to 11 min.", "r²SCAN single point, 15 runs: from 15 s (51 atoms, 40 k-points, light settings) to 4.2 min (102 atoms, 120 k-points, spin-polarised) on 16 vCPUs, summing to 16 min.", "r²SCAN relaxation, 5 runs: from 32 s (51 atoms, 40 k-points, spin-polarised, 2 steps) to 2.8 min (51 atoms, 80 k-points, spin-polarised, 10 steps) on 16 vCPUs (AMD EPYC), summing to 7.4 min.", "r²SCAN single point with band energies, 2 runs (51 atoms, 240 k-points, spin-polarised): 2.1 min (bands at 66 k-points) and 3.2 min (bands at 10 k-points) on 16 vCPUs.", "Together these used 8.3 vCPU-hours."]}}